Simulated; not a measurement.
{"series": "The step along [1-10] on Cu(110)", "what_changes": "the terraces' width", "about": "These values are gathered from the members' own records, and the series may have further members that aren't given here. A pair of members is compared in the methods that have both. The methods disagree on it if two put it in opposite orders, each by more than any stated margin, and it's otherwise too close to tell if one is within that margin. Signs are counted likewise. A percentage is null where the mean size is within the margin. Agreement between methods doesn't show that they're right.", "quantities": [{"quantity": "the step's energy, in meV/Å", "methods_and_checks": ["Single points in VASP on PBEsol's structures, each stretched to the method's own bulk lattice, at 0 K and with no reconstruction. The slabs are about 18 Å thick, with 0.3 eV of smearing. The method missed our check against 13 measured step energies: r²SCAN+rVV10 was within 20% on Cu, Ag, Pt and Pb, but far off on TiN(111) and Nb(110). Its dipoles were 28% and 76% under two measured ones."], "members": [{"member": "5.4 Å, on (3 3 -1)", "r²SCAN+rVV10": 9.1, "PBEsol": 5.0, "RPBE": 0.4, "LDA": 5.8}, {"member": "8.9 Å, on (5 5 -1)", "note": "The thinner slab moves PBEsol's dipole of -0.016 debye by 0.012, so the dipoles are only rough.", "r²SCAN+rVV10": 7.2, "PBEsol": 3.1, "RPBE": 0.1, "LDA": 3.7}, {"member": "12.5 Å, on (7 7 -1)", "note": "A numerical check moves PBEsol's 7 meV by 7 meV, so the values may be off by about as much. The thinner slab moves PBEsol's dipole of -0.028 debye by 0.018, so the dipoles are only rough.", "r²SCAN+rVV10": 7.1, "PBEsol": 2.6, "RPBE": -0.1, "LDA": 3.0}, {"member": "16.1 Å, on (9 9 -1)", "note": "A numerical check moves PBEsol's 7 meV by 13 meV, so the values may be off by about as much. The thinner slab moves PBEsol's dipole of -0.038 debye by 0.022, so the dipoles are only rough.", "r²SCAN+rVV10": 7.6, "PBEsol": 2.9, "RPBE": -2.0, "LDA": 3.6}], "agreement": {"margin": 3.0, "all methods": {"on_each_member's_sign": {"agree": 0, "disagree": 0, "too_close_to_tell": 4}, "on_each_pair's_order": {"agree": 0, "disagree": 0, "too_close_to_tell": 6}}, "PBEsol against r²SCAN+rVV10": {"on_each_member's_sign": {"agree": 2, "disagree": 0, "too_close_to_tell": 2}, "on_each_pair's_order": {"agree": 0, "disagree": 0, "too_close_to_tell": 6}, "mean_difference": -4.35, "mean_absolute_difference_as_percent_of_the_mean_size": 56.1, "mean_absolute_difference_in_changes_between_members_as_percent_of_their_mean_size": null}, "RPBE against r²SCAN+rVV10": {"on_each_member's_sign": {"agree": 0, "disagree": 0, "too_close_to_tell": 4}, "on_each_pair's_order": {"agree": 0, "disagree": 0, "too_close_to_tell": 6}, "mean_difference": -8.15, "mean_absolute_difference_as_percent_of_the_mean_size": 105.2, "mean_absolute_difference_in_changes_between_members_as_percent_of_their_mean_size": null}, "LDA against r²SCAN+rVV10": {"on_each_member's_sign": {"agree": 3, "disagree": 0, "too_close_to_tell": 1}, "on_each_pair's_order": {"agree": 0, "disagree": 0, "too_close_to_tell": 6}, "mean_difference": -3.72, "mean_absolute_difference_as_percent_of_the_mean_size": 48.1, "mean_absolute_difference_in_changes_between_members_as_percent_of_their_mean_size": null}}}, {"quantity": "the step's dipole, in debye for each period", "methods_and_checks": ["Single points in VASP on PBEsol's structures, each stretched to the method's own bulk lattice, at 0 K and with no reconstruction. The slabs are about 18 Å thick, with 0.3 eV of smearing. The method missed our check against 13 measured step energies: r²SCAN+rVV10 was within 20% on Cu, Ag, Pt and Pb, but far off on TiN(111) and Nb(110). Its dipoles were 28% and 76% under two measured ones."], "members": [{"member": "5.4 Å, on (3 3 -1)"}, {"member": "8.9 Å, on (5 5 -1)", "note": "The thinner slab moves PBEsol's dipole of -0.016 debye by 0.012, so the dipoles are only rough.", "r²SCAN+rVV10": -0.017, "PBEsol": -0.016, "RPBE": -0.015, "LDA": -0.014}, {"member": "12.5 Å, on (7 7 -1)", "note": "A numerical check moves PBEsol's 7 meV by 7 meV, so the values may be off by about as much. The thinner slab moves PBEsol's dipole of -0.028 debye by 0.018, so the dipoles are only rough.", "PBEsol": -0.028, "RPBE": -0.028, "LDA": -0.026}, {"member": "16.1 Å, on (9 9 -1)", "note": "A numerical check moves PBEsol's 7 meV by 13 meV, so the values may be off by about as much. The thinner slab moves PBEsol's dipole of -0.038 debye by 0.022, so the dipoles are only rough.", "r²SCAN+rVV10": -0.041, "PBEsol": -0.038, "RPBE": -0.035}]}]}